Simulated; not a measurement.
{"formula": "Ca2YGa8", "space_group": "Immm", "property": "optical response and colour of a metal", "method": {"name": "r²SCAN", "program": "dft", "known_error": "In our tests on 21 metals, its reflectance near 633 nm missed the measured one by 4 percentage points in the median, but by 19 to 28 in copper, TiN and AuAl₂, and in an earlier test by 38 in VN."}, "notes": ["The spectrum is that of independent particles, without local fields or spin–orbit coupling. The free electrons' damping isn't calculated, but taken as 0.1 eV. The transitions between bands are smeared by 0.1 eV, and their lifetimes, which would smooth peaks and dips, are left out.", "A reflectance is a flat surface's at normal incidence, and the colour is that of its mirror reflection in daylight. They and ε are means over polarisations. The film is free-standing and has that mean ε, and the sunlight is AM1.5G. The sphere is far smaller than the wavelength, and a value for a range is a mean over photon energy.", "The lowest plasmon is taken as the first energy at which ε₁ rises through zero with an ε₂ under 2, or under 5 if that zero is sharp. The strongest peak of energy loss can lie far higher. Over 8 eV ε₁ often grazes zero, so the plasmon can be many eV wide, and another zero could have counted. Its energy hasn't been tested against measurement."], "values": {"unscreened_plasma_energy_of_free_electrons_eV": 4.35, "least_unscreened_plasma_energy_over_polarisations_eV": 2.06, "polarisation_of_plasmon_and_onset": "along a", "lowest_plasmon_eV": 13.47, "interband_onset_eV": null, "reflectance_percent": {"450 nm": 55, "550 nm": 54, "633 nm": 55, "650 nm": 55}, "permittivity_at_633_nm": {"ε1": 3.0, "ε2": 24}, "interband_ε2": {"0.5 eV": 27, "0.75 eV": 23, "1 eV": 22, "1.25 eV": 26, "1.5 eV": 19, "2 eV": 24, "3 eV": 17, "5 eV": 7.5}, "colour_CIELAB": {"L*": 79, "a*": 1, "b*": 0, "C*": 1}, "sunlight_absorbed_by_an_opaque_piece_percent": 43, "daylight_through_a_10_nm_film_percent": 20, "width_of_hyperbolic_range_eV": 0.23, "absorption_of_a_small_sphere_in_water_um2_per_um3": {"400 to 700 nm": 13, "700 to 1350 nm": 5.7}, "mean_interband_ε2_from_800_to_2500_nm": 23}, "structure": {"cell": {"a": 4.236, "b": 4.249, "c": 25.322}, "sites": [["Ca", "4i", 0, 0, 0.1436], ["Y", "2b", 0, 0.5, 0.5], ["Ga", "4i", 0, 0, 0.3093], ["Ga", "4i", 0, 0, 0.4062], ["Ga", "4j", 0.5, 0, 0.2501], ["Ga", "4j", 0.5, 0, 0.4526]], "relaxed_in": "r²SCAN", "starting_structure": "a calculated one, made by putting other elements into a structure from the Materials Project or the Crystallography Open Database and relaxing it with the learned potential PET-OMat"}, "ground_state": {"method": "r²SCAN", "program": "dft", "energy_above_hull_meV_per_atom": 4, "magnetic_order": "none"}, "notes_on_the_results": {"notes": ["The free electrons' plasma energy is 4.35 eV (5.1 along a, 5.1 along b and 2.1 along c). The plasmon is given for light polarised along a, where the crystal conducts best. That polarisation's ε₁ first rises through zero at 1.17 eV, but with an ε₂ of 19 that is too damped to count as a plasmon. The lowest zero that is sharp, or has little loss, is the plasmon at 13.47 eV.", "Up to 8 eV, the mean ε₂ of the transitions between bands has a local peak of 26 at 1.8 eV. For light polarised along a, the ε₂ of the transitions between bands is already over 1 at 0.3 eV, the lowest energy that is looked at, so no onset is given. A clear window, in which it stays under 1 just above the plasmon, is looked for only where the plasmon lies under 5 eV.", "At 633 nm, depending on the polarisation, it reflects 56% along a, 56% along b and 53% along c, a contrast of 3 points.", "Between 0.5 and 5 eV, a small sphere of it in water absorbs with its most prominent peak at 1.44 eV, where its cross-section for each volume is 7.8 μm² per μm³ and ε is −0.82 + 12i for the polarisation that absorbs most. By 5 eV that cross-section has risen further, to 67. The sphere's plasmon needs ε₁ near −3.5 and a small ε₂.", "From 0.47 eV to 0.70 eV the crystal is hyperbolic: ε₁ is negative for one polarisation and positive for another, and in both larger in size than ε₂. The loss matters least at 0.58 eV, where ε is −62 + 40i along a, −58 + 38i along b and 33 + 27i along c. Its lower end is set by the positive ε₁, and just beyond it ε is 26 + 26i along c. Its upper end is set by the positive ε₁, and just beyond it ε is 33 + 33i along c."]}, "run_times": {"this_property": ["r²SCAN single point with independent-particle optics (11 atoms, 256 k-points, 128-point k-mesh for the optics, 150 bands, k·p interpolation between the k-points): 2.7 min on 4 vCPUs (AMD EPYC)."]}}